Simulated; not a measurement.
{"material": "Ti₅Si₃ on 3C-SiC(110)", "family": "contacts to silicon carbide", "design": {"semiconductor": "3C-SiC", "face": "(110)", "contact": "Ti5Si3"}, "name": "Ti₅Si₃ on 3C-SiC(110)", "semiconductor": "3C-SiC", "semiconductor_face": "(110)", "contact": "Ti5Si3", "contact_structure": "Mn₅Si₃ type", "contact_space_group": "P6_3/mcm", "spin": "none, so any magnetic order is left out", "terminating_element": null, "segregated_element": null, "method": "Periodic cells of alternating semiconductor and contact, each with two interfaces and its own orientation of the contact, which takes the strain. The learned potential PET-MAD chose each cell's endings and arrangement. Our DFT code then relaxed all but the semiconductor's middle in r²SCAN (PAW, 480 eV). A barrier joins r²SCAN's Fermi level to the bulk's HSE06 band edges through the electrostatic potential in that middle, with spin–orbit coupling in the valence edge. It and the interface energy are means of the cell's two interfaces. The interface energy is against the bulk semiconductor and the strained contact, whose strain energy is the learned potential's, at the chemical potentials given, which are in the middle of any range that is left free, and against the pure element for any added atoms. That with no reservoir has each cell at the potentials that favour it least, of those that the two crystals allow. A relaxation has settled once its forces are under 0.12 eV/Å and the next step promises under 0.03 eV, or once they are under 0.35 eV/Å and two steps have gained under 0.03 eV.", "check_against_measurements": {"summary": "This method failed its comparison with measurements on such contacts. Against 8 published barriers of cleanly laid or reacted contacts on bare 6H-SiC, it was 0.39 eV off (root mean square), and 0.18 eV too high on average. Seven more, on oxygen-covered 3C-SiC, were 0.71 eV too low. Over all 15, the difference between two contacts was 0.51 eV off, which is worse than the 0.41 eV of predicting none, and had the right sign in only 12 of 23 pairs that differ by 0.2 eV or more. Most compounds, and interface energies, are unchecked. The calculated gaps are 0.11 to 0.14 eV under the measured ones in Hara's thesis (Kyoto University). So these values are this method's, and aren't known to be a real contact's.", "properties": {}}, "notes": ["with one cell, the barrier is that of the arrangement found, and another search could give a different one", "every interface is clean and at 0 K; the search lets the outer 3 to 4 Å of each crystal mix, which for a reactive metal can take up most or all of the contact, as that may be only 11 Å thick", "the search is short and can miss the lowest arrangement, and the barriers have no image lowering or band bending", "the k-mesh is shifted to leave out the zone's centre, so states at a band's very edge aren't sampled; a negative barrier means that the Fermi level lies in the band, and its size is rough", "VASP supplied the band edges' small steps from the k-mesh to the true extrema, and the spin–orbit shift"], "caution": "Some of these results are doubtful; see the notes after them.", "electron_barrier_eV": 0.34, "hole_barrier_eV": 1.88, "hse06_band_gap_eV": 2.22, "interface_energy_J_per_m2": 2.03, "interface_energy_with_no_reservoir_J_per_m2": 2.13, "values_are": "means over the cells", "cells_without_a_result": 0, "barrier_standard_error_eV": 0.36, "barrier_standard_error_is": "from the difference between a cell's two interfaces", "chemical_potentials_against_the_elements_eV": {"Si": -0.36, "C": -0.36, "Ti": -1.09}, "cells": [{"contact_face": "(10-10)", "contact_strains_percent": [4.3, 1.3], "area_angstrom2": 40.2, "formula": "C42Si58Ti29", "electron_barrier_eV": 0.34, "hole_barrier_eV": 1.88, "interface_energy_J_per_m2": 2.03, "rough_electron_barriers_at_the_semiconductors_upper_and_lower_faces_from_the_field_in_its_middle_eV": [0.7, -0.02], "k_mesh": [6, 4, 1], "largest_force_eV_per_angstrom": 0.04, "relaxation_settled": true, "thickest_mixed_layer_angstrom": 0.0, "contact_atoms": 45, "contact_atoms_over_3.6_angstrom_from_the_semiconductors": 32, "structure_from_the_learned_potential": {"lattice_angstrom": [[3.079, 4.354, 0.0], [-6.157, 4.354, 0.0], [0.023, -2.509, 39.363]], "species": ["Ti", "Ti", "Ti", "Ti", "Si", "Si", "Si", "Si", "Ti", "Ti", "Ti", "Ti", "Ti", "C", "Si", "C", "C", "Si", "Si", "C", "Si", "C", "Si", "Si", "C", "C", "C", "C", "Si", "Si", "Si", "Si", "C", "Si", "C", "Si", "C", "Si", "C", "Si", "C", "Si", "C", "Si", "C", "Si", "C", "Si", "C", "Si", "C", "Si", "C", "Si", "C", "Si", "C", "Si", "C", "Si", "C", "Si", "C", "Si", "C", "Si", "C", "Si", "C", "Si", "C", "Si", "C", "Si", "C", "Si", "C", "Si", "C", "Si", "Si", "Si", "C", "C", "C", "C", "C", "Si", "C", "Si", "Si", "Si", "C", "Si", "C", "Si", "C", "Ti", "Ti", "Ti", "Ti", "Si", "Si", "Si", "Si", "Ti", "Ti", "Ti", "Ti", "Si", "Si", "Ti", "Ti", "Ti", "Ti", "Ti", "Ti", "Si", "Si", "Si", "Si", "Ti", "Ti", "Ti", "Ti", "Si", "Si", "Ti", "Ti"], "cartesian_positions_angstrom": [[-4.631, 6.083, -15.187], [-1.548, 7.227, -15.101], [-0.041, 4.519, -14.604], [-1.598, 2.333, -14.596], [2.638, 4.193, -14.178], [-2.695, 4.79, -14.143], [0.466, 2.518, -13.002], [-0.441, 6.488, -12.817], [-4.66, 4.498, -12.243], [-3.047, 6.607, -12.031], [1.468, 4.864, -12.037], [-1.509, 4.118, -11.995], [0.134, 2.299, -10.602], [-1.682, 5.509, -10.07], [-3.105, 8.504, -10.062], [-4.591, 5.403, -10.031], [-1.47, 1.152, -9.975], [-3.098, 4.324, -9.985], [-0.046, 4.659, -9.939], [0.021, 3.291, -8.524], [-1.574, 6.508, -8.511], [-3.109, 3.229, -8.458], [-4.567, 6.512, -8.443], [-1.553, 2.21, -8.437], [-3.075, 7.607, -8.428], [-1.544, 5.425, -6.952], [-1.53, 1.098, -6.928], [-4.622, 5.433, -6.927], [0.009, 4.36, -6.937], [-3.084, 4.337, -6.924], [-0.001, 0.004, -6.914], [-1.538, 6.521, -5.393], [-3.081, 3.26, -5.389], [-4.616, 6.532, -5.38], [-3.077, 7.616, -5.391], [-1.54, 2.181, -5.378], [0.004, 3.267, -5.403], [-3.079, 4.354, -3.848], [-1.539, 5.442, -3.848], [-6.157, 4.354, -3.848], [-4.618, 5.442, -3.848], [0.0, 4.354, -3.848], [-1.539, 1.088, -3.848], [-1.539, 6.531, -2.309], [-3.079, 3.265, -2.309], [-4.618, 6.531, -2.309], [-3.079, 7.619, -2.309], [-1.539, 2.177, -2.309], [0.0, 3.265, -2.309], [-3.079, 4.354, -0.77], [-1.539, 5.442, -0.77], [-6.157, 4.354, -0.77], [-4.618, 5.442, -0.77], [0.0, 4.354, -0.77], [-1.539, 1.088, -0.77], [-1.539, 6.531, 0.77], [-3.079, 3.265, 0.77], [-4.618, 6.531, 0.77], [-3.079, 7.619, 0.77], [-1.539, 2.177, 0.77], [0.0, 3.265, 0.77], [-3.079, 4.354, 2.309], [-1.539, 5.442, 2.309], [-6.157, 4.354, 2.309], [-4.618, 5.442, 2.309], [0.0, 4.354, 2.309], [-1.539, 1.088, 2.309], [-1.539, 6.531, 3.848], [-3.079, 3.265, 3.848], [-4.618, 6.531, 3.848], [-3.079, 7.619, 3.848], [-1.539, 2.177, 3.848], [0.0, 3.265, 3.848], [-3.08, 4.353, 5.382], [-1.539, 5.435, 5.379], [-6.156, 4.354, 5.392], [-4.617, 5.444, 5.391], [0.0, 4.348, 5.4], [-1.54, 1.086, 5.396], [-1.538, 6.532, 6.897], [1.545, 2.181, 6.927], [-1.546, 2.172, 6.935], [-3.082, 3.261, 6.921], [-3.075, 7.624, 6.94], [0.001, 3.255, 6.959], [-1.527, 5.389, 8.408], [-4.62, 5.441, 8.464], [-3.093, 4.342, 8.463], [-1.551, 1.079, 8.483], [-0.004, 0.009, 8.5], [0.016, 4.306, 8.535], [-1.545, 6.532, 9.855], [-3.085, 3.312, 10.012], [-4.572, 6.505, 10.024], [-3.076, 7.648, 10.02], [-1.59, 2.138, 10.058], [-0.002, 3.277, 10.158], [-1.567, 4.506, 11.534], [-4.613, 3.778, 11.658], [1.607, 4.194, 11.836], [0.008, 2.051, 12.123], [-3.504, 6.131, 12.463], [-2.635, 2.095, 12.515], [-0.382, 4.002, 13.799], [-5.762, 4.411, 13.825], [-3.073, 4.161, 14.136], [-1.547, 6.356, 14.184], [1.515, 2.546, 14.728], [-1.508, 1.45, 14.774], [-3.003, 5.725, 16.302], [-3.182, 2.629, 16.311], [-5.376, 4.144, 16.303], [-0.807, 4.21, 16.297], [-1.547, 1.452, 17.894], [1.502, 2.549, 17.876], [-3.099, 4.179, 18.443], [-1.557, 6.356, 18.434], [-5.733, 4.406, 18.8], [-0.466, 3.952, 18.803], [-2.651, 2.231, 20.178], [-3.545, 6.128, 20.167], [1.519, 4.178, 20.53], [-0.02, 1.999, 20.534], [-4.629, 3.622, 21.075], [-1.575, 4.74, 21.093], [0.084, 3.571, 22.652], [-0.116, 0.424, 22.651], [-2.296, 1.985, 22.699], [-3.894, 6.354, 22.678]]}, "structure_relaxed_in_r2scan": {"lattice_angstrom": [[3.079, 4.354, 0.0], [-6.157, 4.354, 0.0], [0.013, -2.501, 39.385]], "species": ["Ti", "Ti", "Ti", "Ti", "Si", "Si", "Si", "Si", "Ti", "Ti", "Ti", "Ti", "Ti", "C", "Si", "C", "C", "Si", "Si", "C", "Si", "C", "Si", "Si", "C", "C", "C", "C", "Si", "Si", "Si", "Si", "C", "Si", "C", "Si", "C", "Si", "C", "Si", "C", "Si", "C", "Si", "C", "Si", "C", "Si", "C", "Si", "C", "Si", "C", "Si", "C", "Si", "C", "Si", "C", "Si", "C", "Si", "C", "Si", "C", "Si", "C", "Si", "C", "Si", "C", "Si", "C", "Si", "C", "Si", "C", "Si", "C", "Si", "Si", "Si", "C", "C", "C", "C", "C", "Si", "C", "Si", "Si", "Si", "C", "Si", "C", "Si", "C", "Ti", "Ti", "Ti", "Ti", "Si", "Si", "Si", "Si", "Ti", "Ti", "Ti", "Ti", "Si", "Si", "Ti", "Ti", "Ti", "Ti", "Ti", "Ti", "Si", "Si", "Si", "Si", "Ti", "Ti", "Ti", "Ti", "Si", "Si", "Ti", "Ti"], "cartesian_positions_angstrom": [[-4.619, 6.098, -15.176], [-1.554, 7.221, -15.127], [-0.039, 4.521, -14.59], [-1.587, 2.329, -14.587], [2.653, 4.217, -14.193], [-2.699, 4.772, -14.144], [0.467, 2.527, -12.988], [-0.454, 6.509, -12.839], [-4.667, 4.503, -12.197], [-3.059, 6.619, -12.057], [1.484, 4.888, -12.033], [-1.518, 4.108, -11.988], [0.138, 2.273, -10.6], [-1.677, 5.499, -10.067], [-3.106, 8.474, -10.091], [-4.584, 5.392, -10.009], [-1.507, 1.171, -9.984], [-3.098, 4.31, -9.982], [-0.05, 4.639, -9.949], [0.02, 3.29, -8.522], [-1.576, 6.511, -8.508], [-3.11, 3.228, -8.45], [-4.564, 6.514, -8.446], [-1.56, 2.204, -8.444], [-3.078, 7.613, -8.425], [-1.545, 5.425, -6.948], [-1.53, 1.101, -6.925], [-4.622, 5.439, -6.923], [0.008, 4.361, -6.94], [-3.086, 4.339, -6.925], [-0.001, 0.006, -6.917], [-1.541, 6.522, -5.394], [-3.083, 3.261, -5.387], [-4.616, 6.534, -5.382], [-3.078, 7.618, -5.388], [-1.539, 2.183, -5.379], [0.004, 3.269, -5.402], [-3.079, 4.354, -3.848], [-1.539, 5.442, -3.848], [-6.157, 4.354, -3.848], [-4.618, 5.442, -3.848], [0.0, 4.354, -3.848], [-1.539, 1.088, -3.848], [-1.539, 6.531, -2.309], [-3.079, 3.265, -2.309], [-4.618, 6.531, -2.309], [-3.079, 7.619, -2.309], [-1.539, 2.177, -2.309], [0.0, 3.265, -2.309], [-3.079, 4.354, -0.77], [-1.539, 5.442, -0.77], [-6.157, 4.354, -0.77], [-4.618, 5.442, -0.77], [0.0, 4.354, -0.77], [-1.539, 1.088, -0.77], [-1.539, 6.531, 0.77], [-3.079, 3.265, 0.77], [-4.618, 6.531, 0.77], [-3.079, 7.619, 0.77], [-1.539, 2.177, 0.77], [0.0, 3.265, 0.77], [-3.079, 4.354, 2.309], [-1.539, 5.442, 2.309], [-6.157, 4.354, 2.309], [-4.618, 5.442, 2.309], [0.0, 4.354, 2.309], [-1.539, 1.088, 2.309], [-1.539, 6.531, 3.848], [-3.079, 3.265, 3.848], [-4.618, 6.531, 3.848], [-3.079, 7.619, 3.848], [-1.539, 2.177, 3.848], [0.0, 3.265, 3.848], [-3.079, 4.356, 5.383], [-1.539, 5.438, 5.37], [-6.158, 4.356, 5.394], [-4.618, 5.445, 5.389], [0.0, 4.35, 5.403], [-1.541, 1.088, 5.392], [-1.537, 6.535, 6.892], [1.542, 2.181, 6.933], [-1.546, 2.175, 6.937], [-3.082, 3.266, 6.913], [-3.077, 7.623, 6.934], [0.001, 3.258, 6.96], [-1.53, 5.4, 8.386], [-4.624, 5.441, 8.47], [-3.088, 4.348, 8.462], [-1.546, 1.081, 8.479], [-0.005, 0.004, 8.499], [0.009, 4.324, 8.533], [-1.538, 6.485, 9.88], [-3.075, 3.313, 10.001], [-4.585, 6.5, 10.026], [-3.078, 7.635, 10.025], [-1.576, 2.14, 10.054], [-0.001, 3.311, 10.177], [-1.55, 4.519, 11.577], [-4.608, 3.752, 11.67], [1.619, 4.206, 11.839], [-0.009, 2.08, 12.116], [-3.522, 6.111, 12.483], [-2.681, 2.046, 12.544], [-0.338, 4.049, 13.811], [-5.752, 4.431, 13.829], [-3.046, 4.14, 14.132], [-1.575, 6.37, 14.214], [1.54, 2.55, 14.724], [-1.495, 1.472, 14.797], [-3.024, 5.708, 16.32], [-3.167, 2.632, 16.328], [-5.356, 4.127, 16.314], [-0.82, 4.226, 16.313], [-1.557, 1.465, 17.944], [1.519, 2.54, 17.923], [-3.096, 4.177, 18.464], [-1.555, 6.353, 18.447], [-5.74, 4.408, 18.806], [-0.452, 3.946, 18.81], [-2.66, 2.233, 20.216], [-3.533, 6.124, 20.201], [1.524, 4.177, 20.557], [-0.017, 2.001, 20.561], [-4.635, 3.63, 21.088], [-1.565, 4.727, 21.097], [0.073, 3.578, 22.676], [-0.103, 0.426, 22.68], [-2.281, 1.974, 22.723], [-3.903, 6.386, 22.697]]}}], "notes_on_the_results": {"notes": ["at electron barriers under 0.02 eV the Fermi level is inside r²SCAN's own conduction band, whose electrons may hold the barrier up", "the search could add or remove atoms at the chemical potentials given, as if from a reservoir, and the interface energy includes what that gained; had the two crystals been their only source, with pure elements left over, the same cells would give 2.13 J/m², or less if those elements reacted in turn"]}, "run_times": ["structure search with the learned potential PET-MAD (129 atoms): 915 s on 16 vCPUs (AMD EPYC).", "r²SCAN relaxation in our DFT code (129 atoms): 175 s on 16 vCPUs (AMD EPYC).", "r²SCAN single point in our DFT code (129 atoms): 294 s on 16 vCPUs (AMD EPYC)."]}